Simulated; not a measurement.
{"defect": "a vacancy of Si", "place": "8.5 Å into the Si₀.₇₅Ge₀.₂₅ from interface 2, strained Si₀.₇₅Ge₀.₂₅(110) under SiO₂", "stack": "SiO₂ on strained Si₀.₇₅Ge₀.₂₅(110)", "series": ["the Si vacancy in a stack of SiO₂ on strained Si₀.₇₅Ge₀.₂₅(110), by its depth at interface 2, strained Si₀.₇₅Ge₀.₂₅(110) under SiO₂"], "model": "The clean cell has 231 atoms and is 10.9 × 11.5 Å in the plane. It repeats 19 Å of Si₀.₇₅Ge₀.₂₅ and 12 Å of amorphous SiO₂, with no vacuum. In the plane the Si₀.₇₅Ge₀.₂₅ has r²SCAN's lattice constant of Si (a = 5.444 Å). The alloy has its share of Ge in each plane, at random, but its atoms that bond to the film's anions are all Si, and so are those that bear H. Its band edges are those of a 16-atom cell, which in r²SCAN lay within 0.06 eV (about 10% of the gap) of the mean of six random 64-atom ones. The film is one small, fully bonded network of about 2.3 g/cm³, which stands in for the glass. The channel's atoms with one, two and three bonds to O number 10, 1 and 0 at interface 1, and 10, 0 and 0 at interface 2. The cell has the bonds of a model of SiO₂ on Si(110). That is one of 48 networks that were annealed by switching bonds under a model of springs, with six H atoms on chosen sorts of site. The learned potential PET-MAD relaxed the lowest, and r²SCAN chose among eight for a low energy, a clean gap, a small field in the channel and a usual density. The cell was aged until 47 anneals and pushes with PET-MAD proposed nothing that r²SCAN put 0.01 eV lower. r²SCAN then relaxed its atoms and its period. A real interface has many local structures, and this is only one.", "method": "Plane-wave PAW DFT in our DFT code, with waves that fade out about a cutoff of 510 eV and end at 561, the one k-point (¼, ¼, ¼) and 0.01 eV of Gaussian smearing. The meta-GGA r²SCAN and the screened hybrid HSE06 each relaxed all the atoms, at a fixed lattice. The learned potential PET-MAD, which knows no charge, relaxed 66 starts near this site and proposed 26 forms. Rough neutral single points, and then the relaxed states' orbitals, suggested which charges could be stable with the Fermi level between about -0.2 and 1.1 eV on HSE06's scale below. No charge past ±4 was tried, nor past ±2 in a cell that differs from the clean one only by an O atom or an added H. r²SCAN relaxed the likeliest forms, and some that were built by rule, with the charge +4, +3, +2, +1, 0, −1, −2, −3 or −4. In each charge that it held, it also relaxed any new form among the lowest two that another learned potential found from those forms and 32 or more distortions. That search had two rounds, whose starts and forms are counted together, repeats included. The second had more and other distortions, and handed up to twice as many forms to r²SCAN. HSE06 relaxed the lowest of them and further starts, with the charge +2, +1, 0, −1, −2, −3 or −4. Each charge's lowest state was then solved again, in every functional, with a free spin and a search for lower electronic states. A charge counts only if it stays at the defect. Its periodic images are removed by this study's own solution of Komsa and Pasquarello's model, with a Gaussian charge and a fitted dipole between layers of calculated permittivity, lined up at the far atoms. As a check, HSE06 relaxed each state again in a cell of twice the area, without that search. A layer's band edges are calculated apart, in the same functional on a k-mesh, and lined up by the potential at its inner atoms. They are the bulk material's, and lack a thin layer's confinement, though a monolayer's are those of the lone sheet. A crystal's have r²SCAN's shift from spin–orbit coupling, which nothing else has, and a glass's lie in the tails of its bands. No energy has vibrations or temperature.", "known_errors": "Against 10 measured levels of dangling bonds at Si and SiC under SiO₂, HSE06 was 0.58 eV off on average (28% of the gap). That failed our check, as it did no better between like cases than predicting no change. On Si its +1/0 levels were on average 0.31 eV too low (28%), and its 0/−1 levels 0.13 eV too high (12%). On SiC those of a C adatom over a second-layer C, which may not be the measured centre, were 2.01 eV too high (62%). Against 46 measured levels of main-group defects in bulk crystals, placed in the middle of such stacks' channels, HSE06 gave a value for 43, and was 0.13 eV off on average (7% of the gap). That missed our marks, but beat predicting no change between like cases. Against 24 measured levels of transition metals placed likewise, HSE06 was 0.18 eV off on average (13% of the gap). That passed our check. Against 9 measured levels in insulators, which are less surely assigned, HSE06 gave a value for 7, and was 0.54 eV off on average (8% of the insulator's calculated gap), mostly too low. That missed our marks, but beat predicting no change between like cases. Against 36 measured valence offsets at insulators, HSE06 was 0.73 eV off on average (36% of their size), mostly too low. That missed our marks, but beat predicting no change between like cases. HSE06's isotropic hyperfine couplings were a median of 22% from 9 measured ones. That missed our marks, but beat predicting no change between like cases. A 4×4 k-mesh moved r²SCAN's formation energies of seven defects by up to 0.03 eV (about 1%) in a stack on Si that is 12 Å wide, and a Si vacancy's by 0.18 eV (about 5%) in one of 11 Å. The search for forms had one round unless the method says two, and it can miss a lower one, above all in a glass. After one round, a harder search put some charge over 0.1 eV lower in r²SCAN in 18 of 70 random defects, by 0.55 eV on average (19% of those formation energies) and up to 1.3. After two, a third round did so in 8 of 50 others, by 0.47 eV on average (23% of those formation energies) and up to 1.0. A state with fewer than two unpaired electrons had our DFT code's light search for lower electronic states, and its standard one lowered none of 180 such states. In 139 defects, VASP's r²SCAN levels on the same structures differed by 0.02 eV on average (0.8% of the first layer's HSE06 gap).", "notes": ["In r²SCAN charge +2 lies 0.25 eV lower, by its relaxation alone, once the defect has moved to a site nearby, which isn't counted here.", "In r²SCAN charge +1 lies 0.17 eV lower, by its relaxation alone, once the defect has moved to a site nearby, which isn't counted here.", "In r²SCAN charge 0 lies 0.13 eV lower, by its relaxation alone, once the defect has moved to a site nearby, which isn't counted here.", "In r²SCAN charge −2 lies 0.19 eV lower, by its relaxation alone, once the defect has moved to a site nearby, which isn't counted here.", "In r²SCAN charge −3 lies 0.21 eV lower, by its relaxation alone, once the defect has moved to a site nearby, which isn't counted here.", "At a level outside the gap of Si₀.₇₅Ge₀.₂₅, one of the two charges would in time give its carrier to those bands. It stays at the defect here, since this thin cell's gap is wider or its own atoms hold it."], "conventions": "Edges, levels and orbitals count from each functional's own valence edge of Si₀.₇₅Ge₀.₂₅, where that layer comes nearest to the defect. A formation energy has the Fermi level there, and exchanges atoms with Si. A solid element has its r²SCAN structure, a dense k-mesh, and no spin unless it's Cr, Mn, Fe, Co or Ni. Atoms keep their numbers in the clean stack. The near atoms' places count from the defect's centre, with z across the layers. Each is at its periodic image nearest that, so a bond may cross the cell's edge. An IAO charge is an atom's charge in our DFT code's intrinsic atomic orbitals. A distortion includes any shift of whole layers against each other, which so small a cell can exaggerate.", "the_site_in_the_clean_stack_in_HSE06": {"atoms": [{"atom": "Si60", "bonds_angstrom": ["Si 2.351", "Si 2.353", "Si 2.355", "Ge 2.384"], "bond_angles_degrees": [105.9, 108.2, 109.5, 110.5, 110.6, 112.1], "iao_charge": 0.02}], "distances_between_its_neighbours_angstrom": [3.78, 3.84, 3.84, 3.87, 3.9, 3.9]}, "band_edges_eV": {"HSE06": {"Si₀.₇₅Ge₀.₂₅": {"valence": 0.0, "conduction": 0.9}, "amorphous SiO₂": {"valence": -3.85, "conduction": 3.62}}, "HISS": {"Si₀.₇₅Ge₀.₂₅": {"valence": 0.0, "conduction": 1.16}, "amorphous SiO₂": {"valence": -4.37, "conduction": 4.17}}, "TASK": {"Si₀.₇₅Ge₀.₂₅": {"valence": 0.0, "conduction": 0.82}, "amorphous SiO₂": {"valence": -3.62, "conduction": 4.88}}, "r²SCAN": {"Si₀.₇₅Ge₀.₂₅": {"valence": 0.0, "conduction": 0.55}, "amorphous SiO₂": {"valence": -3.25, "conduction": 3.12}}, "G₀W₀ from HSE06, in the bulk crystal, on HSE06's scale, with no like correction to the defect's levels": {"known_error": "G₀W₀'s edges aren't shown to be better than the hybrids'. It has no vertex terms or vibrations, its gap of Si is 1.41 eV, or 26% over the 1.12 measured at room temperature, and a start from r²SCAN made seven crystals' gaps 6 to 15% narrower.", "Si₀.₇₅Ge₀.₂₅": {"valence": -0.55, "conduction": 0.61}}}, "lowest held charges as the Fermi level rises through the gap of Si₀.₇₅Ge₀.₂₅": {"HSE06": ["0", "−1", "−2"], "HISS": ["+1", "0", "−1"], "TASK": ["0", "−1", "−2"], "r²SCAN": ["0", "−1"]}, "charge_transition_levels": [{"charges": "+1/0", "eV": {"HSE06": -0.27, "HISS": 0.03, "TASK": -0.49, "r²SCAN": -0.35}, "against Si₀.₇₅Ge₀.₂₅": {"under the valence edge": ["HSE06", "TASK", "r²SCAN"], "in the gap": ["HISS"]}, "in_HSE06": {"both_charges_can_be_the_lowest": true, "from the edges of Si₀.₇₅Ge₀.₂₅, eV": {"over_valence": -0.27, "under_conduction": 1.16}, "from the edges of amorphous SiO₂, eV": {"over_valence": 3.58, "under_conduction": 3.89}, "at the fixed atoms of charge +1": {"vertical_level_eV": 0.04, "relaxation_energy_eV": 0.31}, "eV in a cell of twice the area": -0.3}}, {"charges": "0/−1", "eV": {"HSE06": 0.52, "HISS": 0.7, "TASK": 0.41, "r²SCAN": 0.29}, "against Si₀.₇₅Ge₀.₂₅": {"in the gap": ["HSE06", "HISS", "TASK", "r²SCAN"]}, "in_HSE06": {"both_charges_can_be_the_lowest": true, "from the edges of Si₀.₇₅Ge₀.₂₅, eV": {"over_valence": 0.52, "under_conduction": 0.37}, "from the edges of amorphous SiO₂, eV": {"over_valence": 4.38, "under_conduction": 3.1}, "at the fixed atoms of charge 0": {"vertical_level_eV": 0.75, "relaxation_energy_eV": 0.23}, "at the fixed atoms of charge −1": {"vertical_level_eV": 0.31, "relaxation_energy_eV": 0.21}, "eV in a cell of twice the area": 0.54}}, {"charges": "−1/−2", "eV": {"HSE06": 0.87, "HISS": 1.2, "TASK": 0.76, "r²SCAN": 0.68}, "against Si₀.₇₅Ge₀.₂₅": {"in the gap": ["HSE06", "TASK"], "over the conduction edge": ["HISS", "r²SCAN"]}, "in_HSE06": {"both_charges_can_be_the_lowest": true, "note": "The two charges differ in their bonds, so the distortion and any relaxation energy include that rebonding, which may have a barrier.", "from the edges of Si₀.₇₅Ge₀.₂₅, eV": {"over_valence": 0.87, "under_conduction": 0.02}, "from the edges of amorphous SiO₂, eV": {"over_valence": 4.72, "under_conduction": 2.75}, "at the fixed atoms of charge −1": {"vertical_level_eV": 1.06, "relaxation_energy_eV": 0.19}, "at the fixed atoms of charge −2": {"vertical_level_eV": 0.48, "relaxation_energy_eV": 0.4}, "eV in a cell of twice the area": 0.86}}], "U = E(q+1) + E(q−1) − 2E(q), in eV, by q": {"+1": {"r²SCAN": 0.16}, "0": {"HSE06": 0.79, "HISS": 0.66, "TASK": 0.9, "r²SCAN": 0.64}, "−1": {"HSE06": 0.35, "HISS": 0.5, "TASK": 0.35, "r²SCAN": 0.39}, "−2": {"r²SCAN": 0.34}}, "charge_states": [{"charge": "+1", "formation_energy_eV": {"HSE06": 3.89, "HISS": 4.18, "r²SCAN": 3.87}, "in_HSE06": {"net_spin_moment_mu_B": 1, "atoms": [{"atom": "Si59", "bonds_angstrom": {"Si70": 2.329, "Si54": 2.338, "Si46": 2.348}, "bond_angles_degrees": [109.6, 110.5, 110.8], "iao_charge": -0.05, "iao_charge_in_the_clean_stack": 0.0}, {"atom": "Si48", "bonds_angstrom": {"Si28": 2.361, "Si39": 2.366, "Si45": 2.465}, "bond_angles_degrees": [102.0, 102.3, 106.3], "iao_charge": 0.0, "iao_charge_in_the_clean_stack": 0.0}, {"atom": "Si68", "bonds_angstrom": {"Si66": 2.301, "Si67": 2.303, "Si76": 2.323}, "bond_angles_degrees": [114.9, 116.0, 117.4], "iao_charge": 0.16, "iao_charge_in_the_clean_stack": 0.0}, {"atom": "Ge58", "bonds_angstrom": {"Si50": 2.415, "Si42": 2.426, "Ge69": 2.569}, "bond_angles_degrees": [97.6, 98.6, 106.4], "iao_charge": -0.07, "iao_charge_in_the_clean_stack": -0.07}], "distances_across_the_defect_angstrom": {"Si48–Ge58": 2.89, "Si59–Ge58": 3.65, "Si59–Si48": 3.74, "Si68–Ge58": 3.96, "Si48–Si68": 4.02, "Si59–Si68": 4.16}, "largest_move_of_a_host_atom_angstrom": {"within 5 Å": 0.49, "beyond": 0.17}, "hirshfeld_spins": {"Si59": 0.45}, "hyperfine_couplings_MHz": [{"atom": "Si59", "isotope": "Si-29", "isotropic": -271.1, "principal_values": [-382.7, -215.7, -215.0]}, {"atom": "Si48", "isotope": "Si-29", "isotropic": -57.8, "principal_values": [-67.5, -54.0, -52.1]}, {"atom": "Si53", "isotope": "Si-29", "isotropic": -32.9, "principal_values": [-40.9, -30.0, -28.0]}, {"atom": "Ge58", "isotope": "Ge-73", "isotropic": -24.4, "principal_values": [-26.0, -23.6, -23.5]}], "localised_orbitals": [{"eV": -0.58, "spin": "up", "filling": 1.0, "share_on_the_near_atoms": 0.54, "largest_shares": {"Si59": 0.24, "Si48": 0.05, "Ge58": 0.04, "Si53": 0.04}}, {"eV": 0.09, "spin": "down", "filling": 0.0, "share_on_the_near_atoms": 0.6, "largest_shares": {"Si68": 0.32}}, {"eV": 0.17, "spin": "up", "filling": 0.0, "share_on_the_near_atoms": 0.61, "largest_shares": {"Si68": 0.38}}, {"eV": 0.53, "spin": "down", "filling": 0.0, "share_on_the_near_atoms": 0.65, "largest_shares": {"Si59": 0.2, "Si48": 0.1, "Ge58": 0.07, "Si68": 0.05}}], "included_correction_for_periodic_images_eV": 0.01, "near_atoms_angstrom": {"Ge58": [1.03, -1.67, -0.32], "Si48": [-1.04, -0.26, -1.77], "Si59": [1.41, 1.95, -0.01], "Si68": [-1.52, 0.0, 2.22], "Si45": [-2.49, 1.74, -1.84], "Ge69": [2.59, -1.8, 1.71], "Si66": [-2.69, -1.95, 1.86], "Si28": [0.12, -0.12, -3.82], "Si54": [0.04, 3.85, -0.04], "Si46": [2.75, 1.87, -1.94], "Si50": [0.01, -3.85, -0.08], "Si70": [2.75, 1.94, 1.89], "Si67": [-2.74, 1.93, 1.92], "Si39": [-2.62, -2.01, -2.02], "Si42": [2.69, -1.89, -2.07], "Si76": [0.01, 0.02, 3.96], "Si44": [-1.27, 3.75, -1.95]}}, "change of HSE06's formation energy in a cell of twice the area, eV": 0.07}, {"charge": "0", "formation_energy_eV": {"HSE06": 3.62, "HISS": 4.21, "r²SCAN": 3.52}, "in_HSE06": {"net_spin_moment_mu_B": 0, "atoms": [{"atom": "Si59", "bonds_angstrom": {"Si70": 2.354, "Si54": 2.361, "Si46": 2.51}, "bond_angles_degrees": [98.6, 99.9, 107.5], "iao_charge": -0.01, "iao_charge_in_the_clean_stack": 0.0}, {"atom": "Si48", "bonds_angstrom": {"Si28": 2.345, "Si39": 2.356, "Si45": 2.492}, "bond_angles_degrees": [100.8, 101.9, 106.9], "iao_charge": -0.01, "iao_charge_in_the_clean_stack": 0.0}, {"atom": "Si68", "bonds_angstrom": {"Si67": 2.347, "Si76": 2.362, "Si66": 2.466}, "bond_angles_degrees": [97.9, 100.7, 107.0], "iao_charge": 0.0, "iao_charge_in_the_clean_stack": 0.0}, {"atom": "Ge58", "bonds_angstrom": {"Si42": 2.405, "Si50": 2.406, "Ge69": 2.6}, "bond_angles_degrees": [98.0, 98.2, 107.7], "iao_charge": -0.06, "iao_charge_in_the_clean_stack": -0.07}], "distances_across_the_defect_angstrom": {"Si48–Ge58": 2.83, "Si59–Si68": 2.9, "Si59–Ge58": 3.53, "Si68–Ge58": 3.59, "Si59–Si48": 3.61, "Si48–Si68": 3.62}, "largest_move_of_a_host_atom_angstrom": {"within 5 Å": 0.5, "beyond": 0.22}, "localised_orbitals": [{"eV": 0.74, "spin": "both", "filling": 0.0, "share_on_the_near_atoms": 0.63, "largest_shares": {"Si68": 0.15, "Si59": 0.14, "Si46": 0.05, "Si48": 0.05}}, {"eV": 0.9, "spin": "both", "filling": 0.0, "share_on_the_near_atoms": 0.61, "largest_shares": {"Ge58": 0.13, "Si48": 0.12, "Ge69": 0.06, "Si59": 0.06}}], "included_correction_for_periodic_images_eV": 0.0, "near_atoms_angstrom": {"Si59": [1.07, 1.71, 0.28], "Si68": [-0.99, 0.31, 1.76], "Ge58": [1.01, -1.75, -0.39], "Si48": [-1.03, -0.37, -1.79], "Si66": [-2.45, -1.68, 1.76], "Si45": [-2.47, 1.66, -1.81], "Si46": [2.55, 1.72, -1.75], "Ge69": [2.58, -1.78, 1.68], "Si54": [0.02, 3.81, 0.03], "Si67": [-2.66, 1.94, 1.94], "Si28": [0.09, -0.19, -3.85], "Si70": [2.73, 1.95, 1.93], "Si76": [0.02, 0.11, 3.89], "Si50": [0.0, -3.92, -0.09], "Si39": [-2.64, -2.06, -2.04], "Si42": [2.7, -1.97, -2.1], "Si44": [-1.28, 3.69, -1.91]}}, "change of HSE06's formation energy in a cell of twice the area, eV": 0.04, "higher_forms_without_the_electronic_search": {"r²SCAN": [{"eV_higher": 0.27, "net_spin_moment_mu_B": 0}]}}, {"charge": "−1", "formation_energy_eV": {"HSE06": 4.14, "HISS": 4.91, "r²SCAN": 3.81}, "in_HSE06": {"net_spin_moment_mu_B": 1, "atoms": [{"atom": "Si59", "bonds_angstrom": {"Si70": 2.347, "Si54": 2.353, "Si46": 2.408}, "bond_angles_degrees": [101.3, 103.3, 104.7], "iao_charge": -0.14, "iao_charge_in_the_clean_stack": 0.0}, {"atom": "Si48", "bonds_angstrom": {"Si28": 2.357, "Si39": 2.371, "Si45": 2.493}, "bond_angles_degrees": [99.8, 101.3, 106.2], "iao_charge": 0.02, "iao_charge_in_the_clean_stack": 0.0}, {"atom": "Si68", "bonds_angstrom": {"Si67": 2.338, "Si76": 2.346, "Si66": 2.378}, "bond_angles_degrees": [100.4, 103.4, 104.6], "iao_charge": -0.15, "iao_charge_in_the_clean_stack": 0.0}, {"atom": "Ge58", "bonds_angstrom": {"Si50": 2.416, "Si42": 2.424, "Ge69": 2.599}, "bond_angles_degrees": [96.5, 96.9, 106.7], "iao_charge": -0.03, "iao_charge_in_the_clean_stack": -0.07}], "distances_across_the_defect_angstrom": {"Si48–Ge58": 2.74, "Si59–Si68": 3.3, "Si59–Ge58": 3.46, "Si59–Si48": 3.52, "Si68–Ge58": 3.52, "Si48–Si68": 3.57}, "largest_move_of_a_host_atom_angstrom": {"within 5 Å": 0.54, "beyond": 0.23}, "hirshfeld_spins": {"Si59": 0.24, "Si68": 0.23, "Si46": 0.06, "Si66": 0.05}, "hyperfine_couplings_MHz": [{"atom": "Si59", "isotope": "Si-29", "isotropic": -414.5, "principal_values": [-465.1, -391.5, -387.0]}, {"atom": "Si68", "isotope": "Si-29", "isotropic": -396.4, "principal_values": [-445.7, -373.3, -370.1]}, {"atom": "Si46", "isotope": "Si-29", "isotropic": -58.3, "principal_values": [-70.3, -53.4, -51.3]}, {"atom": "Si66", "isotope": "Si-29", "isotropic": -53.3, "principal_values": [-63.1, -49.8, -47.1]}], "localised_orbitals": [{"eV": -0.14, "spin": "up", "filling": 1.0, "share_on_the_near_atoms": 0.47, "largest_shares": {"Si59": 0.09, "Si48": 0.06, "Si68": 0.05, "Ge58": 0.04}}, {"eV": 0.03, "spin": "down", "filling": 1.0, "share_on_the_near_atoms": 0.58, "largest_shares": {"Si59": 0.12, "Si68": 0.11, "Si48": 0.06, "Ge58": 0.05}}, {"eV": 0.33, "spin": "up", "filling": 1.0, "share_on_the_near_atoms": 0.66, "largest_shares": {"Si68": 0.2, "Si59": 0.19, "Si46": 0.06, "Si66": 0.05}}, {"eV": 1.07, "spin": "down", "filling": 0.0, "share_on_the_near_atoms": 0.64, "largest_shares": {"Si68": 0.15, "Si59": 0.14, "Si48": 0.06, "Ge58": 0.04}}, {"eV": 1.18, "spin": "up", "filling": 0.0, "share_on_the_near_atoms": 0.58, "largest_shares": {"Si48": 0.15, "Ge58": 0.14, "Ge69": 0.07, "Si45": 0.06}}, {"eV": 1.23, "spin": "down", "filling": 0.0, "share_on_the_near_atoms": 0.59, "largest_shares": {"Ge58": 0.12, "Si48": 0.12, "Si59": 0.06, "Ge69": 0.06}}], "included_correction_for_periodic_images_eV": 0.04, "near_atoms_angstrom": {"Ge58": [0.98, -1.68, -0.38], "Si48": [-0.98, -0.33, -1.74], "Si59": [1.2, 1.74, 0.09], "Si68": [-1.12, 0.12, 1.79], "Si45": [-2.44, 1.68, -1.79], "Ge69": [2.56, -1.77, 1.68], "Si66": [-2.56, -1.76, 1.86], "Si46": [2.67, 1.83, -1.81], "Si54": [0.07, 3.8, 0.01], "Si67": [-2.67, 1.86, 1.97], "Si28": [0.12, -0.15, -3.82], "Si70": [2.72, 1.96, 1.86], "Si39": [-2.61, -2.03, -2.01], "Si50": [0.01, -3.87, -0.07], "Si76": [-0.05, 0.07, 3.88], "Si42": [2.7, -1.91, -2.08], "Si44": [-1.26, 3.71, -1.91]}}, "change of HSE06's formation energy in a cell of twice the area, eV": 0.06}, {"charge": "−2", "formation_energy_eV": {"HSE06": 5.01, "HISS": 6.11, "r²SCAN": 4.49}, "in_HSE06": {"net_spin_moment_mu_B": 0, "atoms": [{"atom": "Si59", "bonds_angstrom": {"Si54": 2.35, "Si46": 2.367, "Si70": 2.429}, "bond_angles_degrees": [98.4, 98.9, 106.4], "iao_charge": -0.12, "iao_charge_in_the_clean_stack": 0.0}, {"atom": "Si48", "bonds_angstrom": {"Si28": 2.419, "Si45": 2.527, "Si39": 2.553, "Ge58": 2.653}, "bond_angles_degrees": [89.9, 93.3, 94.4, 96.7, 99.1, 163.3], "iao_charge": 0.09, "iao_charge_in_the_clean_stack": 0.0}, {"atom": "Si68", "bonds_angstrom": {"Si66": 2.334, "Si67": 2.34, "Si76": 2.351}, "bond_angles_degrees": [101.1, 101.2, 102.3], "iao_charge": -0.27, "iao_charge_in_the_clean_stack": 0.0}, {"atom": "Ge58", "bonds_angstrom": {"Si50": 2.396, "Si42": 2.424, "Ge69": 2.547, "Si48": 2.653}, "bond_angles_degrees": [97.7, 98.0, 101.5, 108.7, 110.6, 137.8], "iao_charge": -0.08, "iao_charge_in_the_clean_stack": -0.07}], "distances_across_the_defect_angstrom": {"Si48–Ge58": 2.65, "Si59–Si48": 2.78, "Si48–Si68": 3.2, "Si59–Ge58": 3.45, "Si59–Si68": 3.47, "Si68–Ge58": 3.51}, "new_bonds_angstrom": {"Si48–Ge58": 2.65}, "largest_move_of_a_host_atom_angstrom": {"within 5 Å": 0.83, "beyond": 0.25}, "localised_orbitals": [{"eV": 0.45, "spin": "both", "filling": 1.0, "share_on_the_near_atoms": 0.6, "largest_shares": {"Si59": 0.14, "Ge58": 0.09, "Si39": 0.08, "Si48": 0.05}}, {"eV": 0.48, "spin": "both", "filling": 1.0, "share_on_the_near_atoms": 0.64, "largest_shares": {"Si68": 0.27, "Si59": 0.06, "Si66": 0.04, "Si48": 0.04}}, {"eV": 1.51, "spin": "both", "filling": 0.0, "share_on_the_near_atoms": 0.55, "largest_shares": {"Si48": 0.13, "Ge58": 0.09, "Si45": 0.07, "Si59": 0.05}}], "included_correction_for_periodic_images_eV": 0.15, "near_atoms_angstrom": {"Si48": [-0.67, -0.05, -1.42], "Si59": [1.12, 1.7, -0.21], "Ge58": [1.04, -1.75, -0.33], "Si68": [-1.2, -0.01, 1.73], "Si45": [-2.41, 1.75, -1.77], "Ge69": [2.58, -1.84, 1.7], "Si39": [-2.44, -1.83, -1.91], "Si70": [2.58, 1.85, 1.72], "Si28": [0.17, -0.07, -3.69], "Si66": [-2.65, -1.83, 1.92], "Si67": [-2.69, 1.78, 1.98], "Si54": [0.07, 3.8, -0.04], "Si76": [-0.13, 0.0, 3.83], "Si46": [2.75, 1.9, -1.91], "Si50": [0.03, -3.91, -0.05], "Si42": [2.74, -1.91, -2.05], "Si44": [-1.27, 3.8, -1.93]}}, "change of HSE06's formation energy in a cell of twice the area, eV": 0.05, "higher_forms_without_the_electronic_search": {"r²SCAN": [{"eV_higher": 0.08, "net_spin_moment_mu_B": 0, "new_bonds_angstrom": {"Si48–Si68": 2.57, "Ge58–Si68": 2.68}, "broken_bonds_angstrom": {"Si68–Si76": 2.89}}]}}], "HSE06's levels beyond that range, without the electronic search, eV": {"+2/+1": -0.42, "−2/−3": 1.31, "−2/−4": 1.3}, "charges_tried_and_not_held": {"r²SCAN": {"+4": "a hole lay in the stack's own filled states, wholly or in part", "+3": "a hole lay in the stack's own filled states, wholly or in part"}}, "agreement_of_the_functionals": {"formation_energies_of_one_sign": "4 of 4"}, "run_times": ["r²SCAN relaxation in our DFT code (231 atoms): 51 s on 16 vCPUs (AMD EPYC).", "search of the defect's forms with the learned potential PET-MAD, 2 runs (230 atoms): 394 to 470 s each on 16 vCPUs (AMD EPYC).", "r²SCAN single point with a search for lower states in our DFT code (231 atoms): 155 s on 16 vCPUs (AMD EPYC).", "r²SCAN rough single points on the proposed forms in our DFT code, 4 runs (230 atoms): 24 to 281 s each on 16 vCPUs (AMD EPYC, Intel Xeon).", "r²SCAN relaxation in our DFT code, 69 runs (230 atoms): 11 to 37 s each on one H100.", "relaxations with a learned potential, and not DFT, 14 runs (230 atoms): 6 to 17 s each on one shared H100.", "r²SCAN single point with a search for lower states in our DFT code, 7 runs (230 atoms): 14 to 23 s each on one H100.", "HSE06 relaxation in our DFT code (231 atoms): 279 s on 16 vCPUs (AMD EPYC).", "HSE06 single point with a search for lower states in our DFT code (231 atoms): 31 s on one H200.", "HSE06 relaxation in our DFT code, 14 runs (230 to 461 atoms): 15 to 69 s each on one H100.", "HSE06 single point with a search for lower states in our DFT code, 9 runs (230 atoms): 33 to 148 s each on one H100.", "HISS single point with a search for lower states in our DFT code, 4 runs (230 atoms): 47 to 62 s each on one H100.", "HISS single point with a search for lower states in our DFT code (231 atoms): 48 s on one H200.", "TASK single point with a search for lower states in our DFT code, 4 runs (230 atoms): 13 to 18 s each on one H100.", "TASK single point with a search for lower states in our DFT code (231 atoms): 124 s on 16 vCPUs (AMD EPYC).", "HSE06 relaxation in our DFT code (462 atoms): 39 s on one H200."]}